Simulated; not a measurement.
{"formula": "ZnInGaO4", "space_group": "R3m", "property": "a dopant's or impurity's charge states, levels and formation energy", "of": {"defect": "Au on In's site"}, "series": ["Guests on In's site in ZnInGaO4 (R3m)", "Au on In's site in different crystals"], "results": {"r²SCAN": {"method": {"name": "r²SCAN supercell at one k-point, searched from several starting structures in PBEsol, corrected for its size, and set against HSE06's band edges, with the energies of the states that are stable or nearly so from a larger supercell of 175 atoms", "program": "VASP 6.6.1 for the supercells and the alignment of the band edges, and our DFT code for the host's permittivities, gap in HSE06 and competing phases, with our own scripts for the search, the relaxations and the size correction", "known_error": "As it's run here, against 33 measured levels of 4d and 5d metals on a site (21 in Si or Ge), this method was 0.18 eV off on average, or 14% of the gap (35% at worst), and mostly too high, where guessing mid-gap is 26% off. Any that it didn't find in the gap (5) count as at its edge. That passed our mark. The tests of the method as it's run here weren't blind: the calculation, and our rules for which values count, were refined after results on those cases had been seen, though nothing was fitted to them. Formation energies were checked only for 8 interstitial 3d metals in Si, and were 0.43 eV (16%) from measured ones on average, and mostly too low.", "formation_energies": "They are VASP's, all lowered by 0.03 eV, which is our DFT code's difference from it on single points at a charge of +1, each with its own elements. That is because VASP's PAW files here are lighter."}, "values": {"host_band_gap_in_HSE06_eV": 3.03, "stable_charges": [2, 1, 0, -1], "transition_levels": [{"charges": "+2/+1", "above_valence_band_eV": 1.31, "below_conduction_band_eV": 1.71}, {"charges": "+1/0", "above_valence_band_eV": 1.72, "below_conduction_band_eV": 1.31}, {"charges": "0/-1", "above_valence_band_eV": 2.81, "below_conduction_band_eV": 0.21}], "formation_energy_with_fermi_level_at_valence_band_top_eV": {"+2": -0.64, "+1": 0.68, "0": 2.4, "-1": 5.21, "-2": 8.66}, "formation_energy_with_fermi_level_in_mid_gap_eV": 2.19, "growth_for_these_energies": {"favours_the_defect": "most", "chemical_potentials_from_elements_at_0_K_eV": {"Au": 0.0, "In": -2.98}, "in_equilibrium_with": ["the phases into which the crystal would decompose, in its place", "elemental Au", "O₂ gas at 1000 K and 1 bar", "solid In₂O₃ from the Materials Project"]}, "unpaired_electrons": {"+2": 0, "+1": 1, "0": 0, "-1": 1}, "capture_of_a_carrier": {"charge_before": 2, "captures": "electron", "zero_phonon_line_eV": 1.71, "relaxation_energy_eV": 1.1, "mean_phonon_energy_meV": 54, "huang_rhys_factor": 20.4, "classical_barrier_to_nonradiative_capture_eV": 0.09, "emission_peak_if_radiative_eV": null, "emission_width_at_300_K_eV": null}}, "bader_charges": {"method": "Bader's partition of r²SCAN's density in our DFT code, on VASP's structures and spins, in units of e. They are usually much smaller than formal charges.", "by_the_cell's_charge": {"+2": {"guest": 1.68, "atom_that_it_replaces": 1.96, "nearest_neighbours": [{"element": "O", "count": 6, "mean_charge": -1.07, "in_the_perfect_crystal": -1.31}]}, "+1": {"guest": 1.43, "atom_that_it_replaces": 1.96, "nearest_neighbours": [{"element": "O", "count": 6, "mean_charge": -1.13, "in_the_perfect_crystal": -1.31}]}, "0": {"guest": 1.2, "atom_that_it_replaces": 1.96, "nearest_neighbours": [{"element": "O", "count": 4, "mean_charge": -1.14, "in_the_perfect_crystal": -1.31}]}, "−1": {"guest": 0.86, "atom_that_it_replaces": 1.96, "nearest_neighbours": [{"element": "O", "count": 6, "mean_charge": -1.24, "in_the_perfect_crystal": -1.31}]}}}, "second_code": {"method": "Our DFT code repeated the stable states in r²SCAN as single points on VASP's structures and spins, with its own PAW files and its own energies of the elements. It then searched each for a lower electronic state, with the spin free and the atoms held. The structures, the band edges, any change in a larger supercell and any hydrogen-like estimate are taken from the first calculation, so those aren't checked.", "levels_above_valence_band": {"(+2/+1)": {"VASP_eV": 1.31, "dft_eV": 1.38, "difference_as_percent_of_the_gap": 2.3}, "(+1/0)": {"VASP_eV": 1.72, "dft_eV": 1.73, "difference_as_percent_of_the_gap": 0.3}, "(0/−1)": {"VASP_eV": 2.81, "dft_eV": 2.86, "difference_as_percent_of_the_gap": 1.4}}, "formation_energy_from_the_elements_in_mid_gap": {"VASP_eV": 5.2, "dft_eV": 5.17, "difference_as_percent": -0.6}, "search_by_charge": {"+2": "It found no state more than 0.05 eV lower.", "+1": "It found no state more than 0.05 eV lower.", "0": "It found no state more than 0.05 eV lower.", "−1": "It found no state more than 0.05 eV lower."}}, "g0w0": {"method": "Our DFT code ran G₀W₀ from r²SCAN, without spin–orbit coupling, on the host's own cell, with a k-mesh of 9×9×3, and on the defect's closed shells, with the supercell's 63 sites and one k-point. A closed shell's quasiparticle gives the level with the atoms held, and our own code corrects that for the cell's size, taking its charge as a point. VASP's energy of the relaxation that follows is added where an electron leaves, and subtracted where one arrives. A level that takes several electrons at once is the mean of its steps. These levels weren't converged in the cell's size or checked against measurements, and a d or f level can depend strongly on the functional from which G₀W₀ starts.", "host's_gap_eV": 3.63, "levels": {"(+2/+1)": {"r²SCAN's_level_as_percent_of_HSE06's_gap": 43, "G₀W₀'s_level_above_its_valence_band_eV": 1.47, "as_percent_of_its_gap": 40, "steps": [{"from_charge": 2, "to_charge": 1, "G₀W₀'s_level_with_the_atoms_held_eV": 2.5, "r²SCAN's_relaxation_energy_eV": 1.1, "change_in_a_larger_supercell_eV": 0.07}]}, "(+1/0)": {"r²SCAN's_level_as_percent_of_HSE06's_gap": 57, "G₀W₀'s_level_above_its_valence_band_eV": 1.83, "as_percent_of_its_gap": 50, "steps": [{"from_charge": 0, "to_charge": 1, "G₀W₀'s_level_with_the_atoms_held_eV": 0.88, "r²SCAN's_relaxation_energy_eV": 0.92, "change_in_a_larger_supercell_eV": 0.03}]}, "(0/−1)": {"r²SCAN's_level_as_percent_of_HSE06's_gap": 93, "G₀W₀'s_level_above_its_valence_band_eV": 3.09, "as_percent_of_its_gap": 85, "steps": [{"from_charge": 0, "to_charge": -1, "G₀W₀'s_level_with_the_atoms_held_eV": 4.14, "r²SCAN's_relaxation_energy_eV": 1.03, "change_in_a_larger_supercell_eV": -0.01}]}}}}, "HSE06": {"method": {"name": "HSE06 supercell at one k-point, with the atoms relaxed from where r²SCAN left them after a search in PBEsol, and corrected for its size, with r²SCAN's changes of energy in a larger supercell of 175 atoms", "program": "Our DFT code, after the semilocal runs in VASP 6.6.1, with our own scripts for the search, the relaxations and the size correction", "known_error": "As it's run here, against 33 measured levels of 4d and 5d metals on a site (21 in Si or Ge), this method was 0.12 eV off on average, or 10% of the gap (32% at worst), and mostly too high, where guessing mid-gap is 26% off. Any that it didn't find in the gap (6) count as at its edge. That passed our mark. The tests of the method as it's run here weren't blind: the calculation, and our rules for which values count, were refined after results on those cases had been seen, though nothing was fitted to them."}, "values": {"host_band_gap_eV": 3.06, "stable_charges": [2, 1, 0, -1], "transition_levels": [{"charges": "+2/+1", "above_valence_band_eV": 1.29, "below_conduction_band_eV": 1.77}, {"charges": "+1/0", "above_valence_band_eV": 1.5, "below_conduction_band_eV": 1.55}, {"charges": "0/-1", "above_valence_band_eV": 2.82, "below_conduction_band_eV": 0.23}], "capture_of_a_carrier": {"charge_before": 1, "captures": "electron", "zero_phonon_line_eV": 1.55, "relaxation_energy_eV": 1.26, "mean_phonon_energy_meV": 53, "huang_rhys_factor": 23.7, "classical_barrier_to_nonradiative_capture_eV": 0.02, "emission_peak_if_radiative_eV": null, "emission_width_at_300_K_eV": null}}}, "DD-RSH-CAM": {"method": {"name": "DD-RSH-CAM supercell at one k-point, with the atoms relaxed from where r²SCAN left them after a search in PBEsol, and corrected for its size, with r²SCAN's changes of energy in a larger supercell of 175 atoms", "program": "Our DFT code, after the semilocal runs in VASP 6.6.1, with our own scripts for the search, the relaxations and the size correction", "known_error": "As it's run here, against 31 measured levels of 4d and 5d metals on a site (21 in Si or Ge), this method was 0.17 eV off on average, or 13% of the gap (32% at worst), and mostly too high, where guessing mid-gap is 25% off. Any that it didn't find in the gap (6) count as at its edge. That passed our mark. It gave no value for 2 more. The tests of the method as it's run here weren't blind: the calculation, and our rules for which values count, were refined after results on those cases had been seen, though nothing was fitted to them."}, "values": {"host_band_gap_eV": 4.49, "stable_charges": [2, 1, 0, -1, -2], "transition_levels": [{"charges": "+2/+1", "above_valence_band_eV": 2.13, "below_conduction_band_eV": 2.35}, {"charges": "+1/0", "above_valence_band_eV": 2.39, "below_conduction_band_eV": 2.1}, {"charges": "0/-1", "above_valence_band_eV": 3.63, "below_conduction_band_eV": 0.86}, {"charges": "-1/-2", "above_valence_band_eV": 4.48, "below_conduction_band_eV": 0.01}], "capture_of_a_carrier": {"charge_before": 2, "captures": "electron", "zero_phonon_line_eV": 2.35, "relaxation_energy_eV": 1.44, "mean_phonon_energy_meV": 68, "huang_rhys_factor": 21.3, "classical_barrier_to_nonradiative_capture_eV": 0.14, "emission_peak_if_radiative_eV": 0.91, "emission_width_at_300_K_eV": 0.79}}}}, "agreement": "The functionals r²SCAN, HSE06 and DD-RSH-CAM agree that this defect can turn positive (a donor level) or negative (an acceptor level), but not on its charges: in r²SCAN and HSE06 it is stable at a charge of +2, +1, 0 and −1; in DD-RSH-CAM at +2, +1, 0, −1 and −2. A level counts here however deep it is, and needn't dope the crystal. Of the levels that can be compared, (0/−1) differs most: r²SCAN, HSE06 and DD-RSH-CAM put it 93%, 92% and 81% of the way up their gaps, and differ by 12% of the gap. These results aren't independent: the hybrids start from r²SCAN's structures and spins, or from each other's, and try no other charge, and r²SCAN takes HSE06's band edges.", "formation_energy_from_the_elements_in_mid_gap": {"about": "The guest comes from its element at 0 K, and any atom that it replaces returns to its own, so no compound limits their chemical potentials. The Fermi level is in the middle of HSE06's gap, and each method has its own lowest charge there. The elements have r²SCAN's structures and magnetic orders in each method, but for weak moments and moves worth under 0.05 eV, and any change that r²SCAN found in a larger supercell is added in each. Unless it's noted otherwise, the r²SCAN and rev-vdW-DF2 values are VASP's, shifted by our DFT code's difference from it on single points in r²SCAN. The HSE06 value comes from the same code and supercells as its levels, with no dispersion forces. The rev-vdW-DF2 value comes from single points in VASP on r²SCAN's structures and spins, at each charge within 0.5 eV of the lowest in r²SCAN. HSE06's and rev-vdW-DF2's formation energies haven't been checked against measurements. The charge in mid-gap is +1 in r²SCAN, 0 in HSE06, +1 in rev-vdW-DF2.", "r²SCAN": {"program": "VASP, shifted towards our DFT code", "charge": 1, "energy_eV": 5.17}, "HSE06": {"program": "our DFT code", "charge": 0, "energy_eV": 5.37, "by_charge_with_fermi_level_at_valence_band_top_eV": {"+2": 2.57, "+1": 3.86, "0": 5.37, "−1": 8.19}}, "rev-vdW-DF2": {"program": "VASP, shifted towards our DFT code", "charge": 1, "energy_eV": 4.61}, "agreement": {"on_the_sign": "they agree", "spread_eV": 0.76, "spread_as_percent_of_the_mean_size": 15}}, "explaining_quantities": {"about": "These are for the first supercell, and the charges that came out stable, except those whose energy is only an estimate. Each functional relaxes from the last one's structure, and stops once it's predicted to gain under 8 meV more (16 in r²SCAN, after its first step), so distances may be a few hundredths of an Å off its own minimum, or still the last one's. One k-point can split bonds that should be equal, by as much as 6% for a soft centre in a narrow gap, and so a splitting of that size doesn't show a real distortion. A guest's move off its site may be false too. Orbitals are Kohn–Sham ones at the supercell's one k-point, which misses the band edges, and count from that functional's own valence-band top with no correction for the cell's charge, so they aren't transition levels. The nearest atoms needn't all be bonded.", "host_band_edges_on_r²SCAN's_structure_with_the_mean_potentials_aligned": {"r²SCAN": {"valence_band_top_eV": 0.0, "conduction_band_bottom_eV": 1.76}, "HSE06": {"valence_band_top_eV": -0.96, "conduction_band_bottom_eV": 2.07}}, "host_static_permittivity_in_r²SCAN_principal_values": [9.4, 9.4, 13.0], "r²SCAN": {"moments_and_shares": "within VASP's atomic spheres", "nearest_atoms_of_the_replaced_atom_Å": {"O": [2.18, 2.19, 2.19, 2.19, 2.19, 2.19]}, "by_charge": {"+2": {"nearest_atoms_Å": {"O": [2.03, 2.03, 2.04, 2.04, 2.04, 2.05]}, "guest_off_its_site_Å": 0.0, "largest_move_of_a_host_atom_Å": 0.17, "the_cell's_moment_μB": 0, "highest_filled_orbital": {"eV": -0.17, "percent_on_the_guest": 0}, "lowest_empty_orbital": {"eV": 1.25, "percent_on_the_guest": 42}}, "+1": {"nearest_atoms_Å": {"O": [2.05, 2.05, 2.06, 2.06, 2.28, 2.29]}, "guest_off_its_site_Å": 0.01, "largest_move_of_a_host_atom_Å": 0.14, "the_cell's_moment_μB": 1, "moment_on_the_guest_μB": 0.36, "highest_filled_orbital": {"eV": 0.34, "percent_on_the_guest": 36}, "lowest_empty_orbital": {"eV": 1.35, "percent_on_the_guest": 42}}, "0": {"nearest_atoms_Å": {"O": [2.06, 2.06, 2.06, 2.07, 2.59, 2.61]}, "guest_off_its_site_Å": 0.02, "largest_move_of_a_host_atom_Å": 0.45, "the_cell's_moment_μB": 0, "highest_filled_orbital": {"eV": 0.57, "percent_on_the_guest": 35}, "lowest_empty_orbital": {"eV": 2.07, "percent_on_the_guest": 49}}, "-1": {"nearest_atoms_Å": {"O": [2.21, 2.22, 2.22, 2.24, 2.59, 2.6]}, "guest_off_its_site_Å": 0.05, "largest_move_of_a_host_atom_Å": 0.45, "the_cell's_moment_μB": 1, "moment_on_the_guest_μB": 0.53, "highest_filled_orbital": {"eV": 1.29, "percent_on_the_guest": 50}, "lowest_empty_orbital": {"eV": 2.41, "percent_on_the_guest": 58}}}}, "HSE06": {"moments_and_shares": "Hirshfeld's and Voronoi's, in our DFT code", "nearest_atoms_of_the_replaced_atom_Å": {"O": [2.18, 2.18, 2.18, 2.18, 2.19, 2.19]}, "by_charge": {"+2": {"nearest_atoms_Å": {"O": [2.01, 2.01, 2.01, 2.01, 2.01, 2.02]}, "guest_off_its_site_Å": 0.02, "largest_move_of_a_host_atom_Å": 0.19, "the_cell's_moment_μB": 0, "highest_filled_orbital": {"eV": -0.17, "percent_on_the_guest": 0}, "lowest_empty_orbital": {"eV": 2.87, "percent_on_the_guest": 36}}, "+1": {"nearest_atoms_Å": {"O": [2.02, 2.02, 2.03, 2.03, 2.27, 2.28]}, "guest_off_its_site_Å": 0.01, "largest_move_of_a_host_atom_Å": 0.16, "the_cell's_moment_μB": 1, "moment_on_the_guest_μB": 0.38, "highest_filled_orbital": {"eV": 0.58, "percent_on_the_guest": 31}, "lowest_empty_orbital": {"eV": 2.74, "percent_on_the_guest": 37}}, "0": {"nearest_atoms_Å": {"O": [2.03, 2.03, 2.03, 2.04, 2.59, 2.63]}, "guest_off_its_site_Å": 0.02, "largest_move_of_a_host_atom_Å": 0.47, "the_cell's_moment_μB": 0, "highest_filled_orbital": {"eV": 0.73, "percent_on_the_guest": 27}, "lowest_empty_orbital": {"eV": 3.83, "percent_on_the_guest": 41}}, "-1": {"nearest_atoms_Å": {"O": [2.2, 2.2, 2.21, 2.22, 2.58, 2.59]}, "guest_off_its_site_Å": 0.05, "largest_move_of_a_host_atom_Å": 0.44, "the_cell's_moment_μB": 1, "moment_on_the_guest_μB": 0.55, "highest_filled_orbital": {"eV": 1.6, "percent_on_the_guest": 40}, "lowest_empty_orbital": {"eV": 4.03, "percent_on_the_guest": 39}}}}, "DD-RSH-CAM": {"moments_and_shares": "Hirshfeld's and Voronoi's, in our DFT code", "nearest_atoms_of_the_replaced_atom_Å": {"O": [2.18, 2.18, 2.18, 2.18, 2.19, 2.19]}, "by_charge": {"+2": {"nearest_atoms_Å": {"O": [2.0, 2.0, 2.0, 2.0, 2.0, 2.01]}, "guest_off_its_site_Å": 0.01, "largest_move_of_a_host_atom_Å": 0.2, "the_cell's_moment_μB": 0, "highest_filled_orbital": {"eV": -0.15, "percent_on_the_guest": 0}, "lowest_empty_orbital": {"eV": 4.55, "percent_on_the_guest": 36}}, "+1": {"nearest_atoms_Å": {"O": [2.01, 2.01, 2.02, 2.02, 2.28, 2.28]}, "guest_off_its_site_Å": 0.01, "largest_move_of_a_host_atom_Å": 0.17, "the_cell's_moment_μB": 1, "moment_on_the_guest_μB": 0.36, "highest_filled_orbital": {"eV": 0.58, "percent_on_the_guest": 29}, "lowest_empty_orbital": {"eV": 4.38, "percent_on_the_guest": 36}}, "0": {"nearest_atoms_Å": {"O": [2.02, 2.02, 2.02, 2.03, 2.59, 2.63]}, "guest_off_its_site_Å": 0.01, "largest_move_of_a_host_atom_Å": 0.47, "the_cell's_moment_μB": 0, "highest_filled_orbital": {"eV": 0.88, "percent_on_the_guest": 26}, "lowest_empty_orbital": {"eV": 5.49, "percent_on_the_guest": 24}}, "-1": {"nearest_atoms_Å": {"O": [2.19, 2.2, 2.21, 2.22, 2.58, 2.58]}, "guest_off_its_site_Å": 0.05, "largest_move_of_a_host_atom_Å": 0.43, "the_cell's_moment_μB": 1, "moment_on_the_guest_μB": 0.57, "highest_filled_orbital": {"eV": 1.6, "percent_on_the_guest": 36}, "lowest_empty_orbital": {"eV": 5.59, "percent_on_the_guest": 2}}, "-2": {"nearest_atoms_Å": {"O": [2.08, 2.08, 2.7, 2.71, 2.84], "Zn": [2.85]}, "guest_off_its_site_Å": 1.02, "largest_move_of_a_host_atom_Å": 0.37, "the_cell's_moment_μB": 0, "highest_filled_orbital": {"eV": 1.65, "percent_on_the_guest": 47}, "lowest_empty_orbital": {"eV": 5.73, "percent_on_the_guest": 3}}}}}, "structure": {"host": {"relaxed_in": "r²SCAN", "relaxed_by": "our DFT code", "cell": {"a": 3.311, "c": 25.765}, "sites": [["Zn", "3a", 0, 0, 0], ["In", "3a", 0, 0, 0.2157], ["Ga", "3a", 0, 0, 0.4317], ["O", "3a", 0, 0, 0.0977], ["O", "3a", 0, 0, 0.3553], ["O", "3a", 0, 0, 0.5074], ["O", "3a", 0, 0, 0.9235]], "starting_structure": "a calculated one from the Materials Project"}, "defect_in_r²SCAN": {"supercell_vectors_Å": [[-4.966, -8.601, 0.0], [4.966, -8.601, 0.0], [-1.655, -4.779, 8.588]], "the_16_nearest_atoms_from_the_guest_by_charge_Å": {"+2": [["O", -1.52, -0.87, -1.03], ["O", 0.0, 1.75, -1.03], ["O", 1.53, -0.88, -1.03], ["O", 0.01, -1.77, 1.02], ["O", 1.54, 0.88, 1.02], ["O", -1.53, 0.88, 1.04], ["O", 0.0, 0.0, -3.13], ["In", -3.33, 0.0, -0.03], ["In", -1.67, -2.88, -0.02], ["In", -1.66, 2.89, -0.02], ["In", 1.66, 2.89, -0.03], ["In", 1.68, -2.88, -0.02], ["In", 3.33, -0.01, -0.02], ["Zn", 0.02, -1.89, 3.04], ["Zn", 1.64, 0.93, 3.04], ["Zn", -1.64, 0.95, 3.09]], "+1": [["O", -1.55, -0.87, -1.02], ["O", -0.02, 1.78, -1.03], ["O", 1.56, 0.88, 1.01], ["O", 0.02, -1.8, 1.01], ["O", 1.72, -1.0, -1.11], ["O", -1.73, 1.0, 1.11], ["O", 0.04, -0.02, -3.11], ["In", 1.66, 2.87, -0.03], ["In", -1.66, -2.88, -0.03], ["In", -1.68, 2.87, 0.01], ["In", -3.33, 0.02, 0.01], ["In", 3.33, -0.02, -0.03], ["In", 1.69, -2.87, -0.03], ["Zn", 1.64, 0.93, 3.02], ["Zn", 0.01, -1.89, 3.02], ["Ga", 0.01, 1.87, -3.07]], "0": [["O", 1.53, -0.93, -1.01], ["O", -1.54, 0.94, 0.99], ["O", -1.54, -0.92, -1.01], ["O", 1.56, 0.94, 0.99], ["O", 0.01, 2.28, -1.23], ["O", 0.01, -2.31, 1.22], ["O", 0.0, 0.08, -3.07], ["In", -3.31, 0.01, -0.02], ["In", 3.31, 0.0, -0.05], ["In", -1.62, -2.89, 0.06], ["In", 1.63, -2.9, 0.06], ["In", -1.63, 2.9, -0.09], ["In", 1.64, 2.9, -0.06], ["Zn", -1.62, 0.96, 3.0], ["Zn", 1.65, 0.98, 3.0], ["Ga", 1.61, -0.91, -3.04]], "-1": [["O", -0.02, -1.97, 1.01], ["O", 0.02, 1.93, -1.1], ["O", -1.73, 0.97, 1.01], ["O", 1.69, -0.96, -1.1], ["O", -1.97, -1.15, -1.24], ["O", 2.01, 1.16, 1.17], ["O", -0.05, -0.03, -3.08], ["In", 1.65, -2.86, -0.07], ["In", -1.66, 2.86, -0.05], ["In", 1.67, 2.85, 0.0], ["In", 3.31, 0.02, -0.01], ["In", -3.31, -0.03, -0.09], ["In", -1.68, -2.86, -0.07], ["Zn", -1.66, 0.94, 2.96], ["O", -0.03, -0.03, 3.54], ["Zn", -0.03, -1.93, 2.96]]}}}, "notes": {"on all the methods": ["Charges from +2 to −2 were calculated, in a supercell of 63 atoms whose images lie 9.9 Å apart. There, at one mean-value k-point, away from Γ, VASP relaxed 74 defect structures with PBEsol, and then, with r²SCAN, the best at each charge that the defect held. A relaxation stops, often at its first step in the second functional, once it is predicted to gain under 4 meV more in the first or 8 meV in the second (16 after its first step), and that gain is counted. One that runs out of steps may have up to 50 meV left. The size correction (after Kumagai and Oba) uses a static permittivity of 9.4 to 13.0 by axis. Of the structures in PBEsol, 36 began from random distortions, at charges of +2, +1, 0, −1 and −2. Where PBEsol left other forms near the best there, the lowest few were relaxed in r²SCAN too. Last, seven in PBEsol began from the best structure of a nearby charge. That stage, with its finds carried to nearby charges, lowered the first supercell's own state by 0.05 eV at −2.", "An electron that might trap itself beside it wasn't sought.", "Only the nearest neighbours are listed, so longer bonds may be left out.", "Every value leaves out spin–orbit coupling, which in r²SCAN narrows the host's gap by 0.02 eV (1%). It is strong in the 5d shell of Au, so any level or spin that involves that shell is less sure.", "The host was relaxed with its symmetry kept. On a coarser k-mesh that both codes took, VASP's gap with the supercell's PAW files differs from our DFT code's in HSE06 by −0.051 eV (−1.7%), and in DD-RSH-CAM by −0.065 eV (−1.5%). The conduction-band bottom is set by our DFT code's gap, so depths below it from VASP's cells would change by as much against VASP's own.", "DD-RSH-CAM's share of exact exchange comes from the electronic permittivity in r²SCAN, and wasn't made self-consistent. Fitted to the screening in the random-phase approximation on r²SCAN's bands, its inverse range is 1.45 Å⁻¹.", "The search can still miss a lower structure. In 91 settled defects of a random sample, twelve further random starting structures at each charge that they held lowered the least energy at some Fermi level by over 0.1 eV in 11, in r²SCAN's first supercell. The median of those falls was 0.4 eV (17% of the gap), and the largest 1.9 eV. Counting unstable charges too, 27 of 424 states fell by over 0.1 eV. This record's values include no such further random structures.", "At a charge of −2, the stage with random starts replaced the search's earlier state, for a gain of under 0.5 eV. That earlier state didn't go on to any larger supercell or hybrid, where it could be the lower. ", "To scale any error here, 0.1 eV is 3.3% of this crystal's gap in HSE06. The tests and other runs of ours that the methods' notes cite mostly used earlier builds of the programs."], "on r²SCAN": ["Aligned by the mean electrostatic potential, HSE06's valence-band top lies 0.96 eV below r²SCAN's, and its conduction-band bottom 0.32 eV above r²SCAN's, whose gap is 1.76 eV with the supercell's settings. Unless it is said below, a deep level stays put while those edges move, so its depth changes by that edge's shift.", "With r²SCAN, VASP also relaxed the states that are stable or nearly so in a larger supercell, of 175 atoms whose images lie 12.8 Å apart, and corrected them likewise. That changed their energies by −0.09 eV at +2, −0.02 eV at +1, +0.01 eV at 0 and 0.00 eV at −1. The results include those changes, while the structures and the relaxation that follows a capture are the first cell's. Any other charge takes the change of the nearest one that was repeated. Counting from the valence-band top, the first cell alone gave (+2/+1) at 1.24 eV; (+1/0) at 1.69 eV; (0/−1) at 2.83 eV.", "At a charge of 0, it has 4 O at 2.06 Å, where In had 6 O at 2.19 Å (of which 2 O are now 2.60 Å away). At a charge of −1, with one unpaired electron and 53% of the atoms' spin on one Au, it has 6 O at 2.21 to 2.60 Å, where In had 6 O at 2.19 Å. At a charge of +1, with one unpaired electron and 83% of the atoms' spin on one Au and two O, it has 6 O at 2.05 to 2.29 Å, where In had 6 O at 2.19 Å. At a charge of +2, it has 6 O at 2.04 Å, where In had 6 O at 2.19 Å.", "At a charge of −2 it or the atoms near it can rearrange, but the best such structure that was found misses being stable by 0.42 eV where it comes nearest: it has 2 O at 2.09 Å, where In had 6 O at 2.19 Å (of which 4 O are now 2.68 to 3.12 Å away), and lies 1.1 Å off the site.", "These energies put the crystal 22 meV per atom above its competing phases of other formulas, which is within the functional's error, so it is taken as level with them, which narrows the chemical potentials' range or fixes them.", "At a charge of +2 the defect can capture an electron from the conduction-band bottom, which frees 1.71 eV. The atoms then move, by 2.0 amu^½ Å in mass-weighted distance, and give 1.10 eV to phonons, so the emission peaks at 0.61 eV. Of that relaxation, 0.31 eV is the correction for the cell's size, mostly for the ions' polarisation beyond it. The motion and its forces are only those within the cell. By the forces that set off that motion, the phonons' mean energy is 54 meV, and so the Huang–Rhys factor is 20. That makes the band 0.57 eV wide at half its height in the cold, and 0.65 eV at 300 K. The two states' parabolas cross 0.09 eV up, which is the classical barrier to capture without light. Any error in HSE06's gap passes into these energies. Stiff modes rule the phonons' mean energy, so the Huang–Rhys factor is a lower bound. This isn't the light of a transition within Au's own d or f shells, which wasn't calculated. By these energies so much of what the capture frees goes to phonons that it would hardly give light, so its peak and width are only for information. In our tests of an earlier version of this method in GaN, emission peaks were 0.15 to 0.9 eV too low, or 4 to 26% of its gap.", "Where Au has a partly filled d or f shell, its levels are less sure, since r²SCAN misplaces such a shell.", "O₂ is taken as no richer than at 1000 K and 1 bar, and all else is at 0 K. With the Fermi level less than 0.32 eV above the valence-band top its energy is below zero, so it would form until it had pushed the Fermi level back.", "The level (0/−1) lies inside r²SCAN's own conduction band, and would leave the gap if it moved with that edge to HSE06's. HSE06 often makes so wide a gap too narrow, by a few tenths of an eV or, in the widest, by over 2 eV, so levels may lie further from one edge or both than is given, and one just inside the true gap may be missed. The edges' error also passes into the formation energies of charged states, and of those with a shallow or localised carrier.", "The chemical potentials rest on energies at 0 K in r²SCAN, by our DFT code, of the elements, the host and any competing phases, each relaxed within its symmetry and searched for lower magnetic states in small cells. Those phases were picked from lists of known and predicted crystals by earlier calculations and learned potentials' estimates, so one may have been missed. Unmeasured cells that seem to be only the host with a little of the guest weren't counted."], "on HSE06": ["Our DFT code then relaxed the perfect cell and six of the defect's structures in HSE06, on the same lattice. The perfect cell's atoms moved by up to 0.01 Å, which gained 0.02 eV, and the defect's structures were given the same moves beforehand. The valence-band top and the gap of 3.06 eV are HSE06's by our DFT code for the crystal's own cell, whose atoms were relaxed likewise, but on a k-mesh and with its symmetry kept. That widened the gap by 0.03 eV.", "At each structure's end our DFT code searched for a lower electronic state, with the net spin free. The atoms were held in that search, so it can miss a state that is lower only once they have moved. For the states that count it found none more than 0.03 eV lower.", "With r²SCAN, VASP also relaxed the states that are stable or nearly so in a larger supercell, of 175 atoms whose images lie 12.8 Å apart, and corrected them likewise. That changed their energies by −0.09 eV at +2, −0.02 eV at +1, +0.01 eV at 0 and 0.00 eV at −1. HSE06 wasn't run in that cell, and its energies at those charges are given the same changes. Any other charge takes the change of the nearest one that was repeated.", "As the Fermi level rises through the gap, the defect's charge goes from +2 to +1, then 0, then −1. (+2/+1) lies 1.29 eV above the valence-band top and 1.77 eV below the conduction-band bottom. (+1/0) lies 1.50 eV above the valence-band top and 1.55 eV below the conduction-band bottom. (0/−1) lies 2.82 eV above the valence-band top and 0.23 eV below the conduction-band bottom.", "Counting from the valence-band top, the study from r²SCAN's energies, in HSE06's gap of 3.03 eV on r²SCAN's structure, has (+2/+1) at 1.31 eV; (+1/0) at 1.72 eV; (0/−1) at 2.81 eV.", "At a charge of 0, it has 4 O at 2.03 Å, where In had 6 O at 2.18 Å (of which 2 O are now 2.59 to 2.63 Å away). At a charge of +1, with one unpaired electron and 84% of the atoms' spin on one Au and two O, it has 6 O at 2.02 to 2.28 Å, where In had 6 O at 2.18 Å. At a charge of −1, with one unpaired electron and 53% of the atoms' spin on one Au, it has 6 O at 2.20 to 2.59 Å, where In had 6 O at 2.18 Å. At a charge of +2, it has 6 O at 2.01 Å, where In had 6 O at 2.18 Å.", "At a charge of −2 it can rearrange, but the best such structure that was found misses being stable by 0.39 eV where it comes nearest: it has 2 O at 2.07 Å, where In had 6 O at 2.18 Å (of which 4 O are now 2.69 to 3.13 Å away), and lies 1.1 Å off the site.", "The defect's own relaxation in HSE06 gained 0.05 eV at +2, 0.03 eV at +1, 0.04 eV at 0, 0.02 eV at −1 and 0.04 eV at −2.", "At a charge of +1 the defect can capture an electron from the conduction-band bottom, which frees 1.55 eV. The atoms then move, by 2.6 amu^½ Å in mass-weighted distance, and give 1.26 eV to phonons, so the emission peaks at 0.29 eV. Of that relaxation, 0.31 eV is the correction for the cell's size, mostly for the ions' polarisation beyond it. The motion and its forces are only those within the cell. By the forces that set off that motion, the phonons' mean energy is 53 meV, and so the Huang–Rhys factor is 24. That makes the band 0.61 eV wide at half its height in the cold, and 0.69 eV at 300 K. The two states' parabolas cross 0.02 eV up, which is the classical barrier to capture without light. Any error in HSE06's gap passes into these energies. Stiff modes rule the phonons' mean energy, so the Huang–Rhys factor is a lower bound. This isn't the light of a transition within Au's own d or f shells, which wasn't calculated. By these energies so much of what the capture frees goes to phonons that it would hardly give light, so its peak and width are only for information. This hybrid's light, as it's calculated here, wasn't checked against measurement.", "Where Au has a partly filled d or f shell, its levels are less sure, since its starting structures and spins come from semilocal functionals, and a hybrid too can misplace such a shell.", "The charge +1 is stable by only 0.10 eV, which is within this method's error, so it may not be stable at all. HSE06 often makes so wide a gap too narrow, by a few tenths of an eV or, in the widest, by over 2 eV, so levels may lie further from one edge or both than is given, and one just inside the true gap may be missed."], "on DD-RSH-CAM": ["Our DFT code then relaxed the perfect cell and six of the defect's structures in DD-RSH-CAM, on the same lattice. The perfect cell's atoms moved by up to 0.02 Å, which gained 0.06 eV, and the defect's structures were given the same moves beforehand. The valence-band top and the gap of 4.49 eV are DD-RSH-CAM's by our DFT code for the crystal's own cell, whose atoms were relaxed likewise, but on a k-mesh and with its symmetry kept. That widened the gap by 0.06 eV. DD-RSH-CAM's share of exact exchange falls from 100% at short range to 24% at long range, which is the inverse of the crystal's electronic permittivity, and is half way between at 0.3 Å.", "At each structure's end our DFT code searched for a lower electronic state, with the net spin free. The atoms were held in that search, so it can miss a state that is lower only once they have moved. For the states that count it found none more than 0.03 eV lower.", "With r²SCAN, VASP also relaxed the states that are stable or nearly so in a larger supercell, of 175 atoms whose images lie 12.8 Å apart, and corrected them likewise. That changed their energies by −0.09 eV at +2, −0.02 eV at +1, +0.01 eV at 0 and 0.00 eV at −1. DD-RSH-CAM wasn't run in that cell, and its energies at those charges are given the same changes. Any other charge takes the change of the nearest one that was repeated.", "As the Fermi level rises through the gap, the defect's charge goes from +2 to +1, then 0, then −1, then −2. (+2/+1) lies 2.13 eV above the valence-band top and 2.35 eV below the conduction-band bottom. (+1/0) lies 2.39 eV above the valence-band top and 2.10 eV below the conduction-band bottom. (0/−1) lies 3.63 eV above the valence-band top and 0.86 eV below the conduction-band bottom. (−1/−2) lies 4.48 eV above the valence-band top and 0.01 eV below the conduction-band bottom.", "Counting from the valence-band top, the study from r²SCAN's energies, in HSE06's gap of 3.0 eV, has (+2/+1) at 1.31 eV; (+1/0) at 1.72 eV; (0/−1) at 2.81 eV. That puts (+2/+1) 1.71 eV, (+1/0) 1.31 eV and (0/−1) 0.21 eV below HSE06's conduction-band bottom.", "At a charge of 0, it has 4 O at 2.02 Å, where In had 6 O at 2.18 Å (of which 2 O are now 2.59 to 2.63 Å away). At a charge of +1, with one unpaired electron and 87% of the atoms' spin on one Au and two O, it has 6 O at 2.01 to 2.28 Å, where In had 6 O at 2.18 Å. At a charge of −1, with one unpaired electron and 54% of the atoms' spin on one Au, it has 6 O at 2.19 to 2.58 Å, where In had 6 O at 2.18 Å. At a charge of +2, it has 6 O at 2.00 Å, where In had 6 O at 2.18 Å. At a charge of −2, it has 2 O at 2.08 Å, where In had 6 O at 2.18 Å (of which 4 O are now 2.70 to 3.13 Å away), and lies 1.0 Å off the site.", "The defect's own relaxation in DD-RSH-CAM gained 0.09 eV at +2, 0.05 eV at +1, 0.04 eV at 0, 0.02 eV at −1 and 0.07 eV at −2.", "At a charge of +2 the defect can capture an electron from the conduction-band bottom, which frees 2.35 eV. The atoms then move, by 2.2 amu^½ Å in mass-weighted distance, and give 1.44 eV to phonons, so the emission peaks at 0.91 eV. Of that relaxation, 0.32 eV is the correction for the cell's size, mostly for the ions' polarisation beyond it. The motion and its forces are only those within the cell. By the forces that set off that motion, the phonons' mean energy is 68 meV, and so the Huang–Rhys factor is 21. That makes the band 0.74 eV wide at half its height in the cold, and 0.79 eV at 300 K. The two states' parabolas cross 0.14 eV up, which is the classical barrier to capture without light. Any error in DD-RSH-CAM's gap passes into these energies. Stiff modes rule the phonons' mean energy, so the Huang–Rhys factor is a lower bound. This isn't the light of a transition within Au's own d or f shells, which wasn't calculated. This hybrid's light, as it's calculated here, wasn't checked against measurement.", "Where Au has a partly filled d or f shell, its levels are less sure, since its starting structures and spins come from semilocal functionals, and a hybrid too can misplace such a shell. That near the conduction-band bottom, and at so high a charge, (−1/−2) may not lie in the gap at all, given the error of the correction for the cell's size.", "In our tests on oxides of Zn, Cd or main-group metals, DD-RSH-CAM's gap was usually wider than the measured one, in nine of them by 0.7 eV on average. So this gap may be too wide, and levels may lie nearer one edge or both than is given.", "The search can miss holes that are trapped on separate anions, and the hybrid was given a further start for them only where its notes say so, on one choice of atoms. So a state with several holes may lie lower than any here, by some tenths of an eV or more, which would move or add levels on the valence band's side."]}, "run_times": ["HSE06 single point, with a search for lower states, in our DFT code (63 atoms): 171 s on 8 vCPUs (AMD EPYC).", "HSE06 relaxation, with a search for lower states, in our DFT code, 2 runs (63 atoms): 124 to 286 s each on 8 vCPUs (AMD EPYC).", "HSE06 band edges of the host in our DFT code (7 atoms): 11 s on 16 vCPUs (AMD EPYC).", "HSE06 relaxation of the host's own cell in our DFT code (7 atoms): 36 s on 8 vCPUs (AMD EPYC).", "HSE06 band edges of the host in our DFT code (7 atoms): 19 s on 8 vCPUs (AMD EPYC).", "HSE06 relaxation, with a search for lower states, in our DFT code, 5 runs (63 atoms): 15 to 29 s each on one H200.", "HSE06 relaxation, with a search for lower states, in our DFT code (63 atoms): 16 s on one H100.", "DD-RSH-CAM single point, with a search for lower states, in our DFT code (63 atoms): 296 s on 8 vCPUs (AMD EPYC).", "DD-RSH-CAM relaxation, with a search for lower states, in our DFT code (63 atoms): 214 s on 8 vCPUs (AMD EPYC).", "DD-RSH-CAM band edges of the host in our DFT code (7 atoms): 19 s on 16 vCPUs (AMD EPYC).", "DD-RSH-CAM relaxation of the host's own cell in our DFT code (7 atoms): 60 s on 8 vCPUs (AMD EPYC).", "DD-RSH-CAM band edges of the host in our DFT code (7 atoms): 63 s on 8 vCPUs (Intel Xeon).", "DD-RSH-CAM relaxation, with a search for lower states, in our DFT code, 5 runs (63 atoms): 31 to 52 s each on one H200.", "DD-RSH-CAM relaxation, with a search for lower states, in our DFT code (63 atoms): 28 s on one H100.", "HSE06 single point, with a search for lower states, in our DFT code (63 atoms): 18 s on one H200.", "DD-RSH-CAM single point, with a search for lower states, in our DFT code (63 atoms): 53 s on one H200.", "HSE06 single point of a reference in our DFT code, 2 runs (1 atoms): 15 to 26 s each on 8 vCPUs (AMD EPYC).", "r²SCAN single point, with a search for lower states, in our DFT code, 5 runs (63 atoms): 29 to 83 s each on 8 vCPUs (AMD EPYC, Intel Xeon).", "r²SCAN single point of a reference in our DFT code, 2 runs (1 atoms): 4 to 7 s each on 8 vCPUs (AMD EPYC, Intel Xeon).", "G₀W₀ of the host in our DFT code (7 atoms): 39 s on 16 vCPUs (AMD EPYC).", "G₀W₀ of a doped supercell in our DFT code, 2 runs (63 atoms): 31 to 89 s each on 16 vCPUs (AMD EPYC)."]}